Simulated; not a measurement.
{"formula": "In2NpCl6", "space_group": "P4_2/mnm", "property": "altermagnetism and spin splitting", "method": {"name": "r²SCAN+U (U = 1 eV on Np)", "program": "dft", "known_error": "Its classing of a given order agreed with a second analysis for all 137 antiferromagnets in our tests, so it is as sure as the calculated order and structure."}, "notes": ["These values belong to the calculated collinear order, which may well not be the real one, and another order would have others.", "The values leave out spin–orbit coupling.", "The remaining notes are on the crystal's structure and ground state.", "The moments on neptunium are the spins alone, without the orbital moment, which opposes the spin and is usually as large or larger. The real moments on neptunium, and their order, may be quite different, or they may vanish.", "r²SCAN+U can choose the wrong magnetic order, or give one to a crystal that really has none."], "caution": "Some of these results are doubtful; see the notes after them.", "values": {"is_altermagnet": false, "largest_spin_moment_within_a_sphere_μB": 2.9, "best_other_order_less_best_altermagnet_meV_per_magnetic_atom": -0.4}, "structure": {"cell": {"a": 6.992, "c": 13.331}, "sites": [["In", "4e", 0, 0, 0.3346], ["Np", "2a", 0, 0, 0], ["Cl", "4f", 0.264, 0.264, 0], ["Cl", "8j", 0.3186, 0.3186, 0.3556]], "relaxed_in": "r²SCAN+U (U = 1 eV on Np)", "starting_structure": "a calculated one from the Open Quantum Materials Database"}, "ground_state": {"method": "r²SCAN+U", "program": "dft", "energy_above_hull_meV_per_atom": 138, "magnetic_order": "antiferromagnetic", "kind_of_order_is_decided_in_this_method": false}, "notes_on_the_results": {"notes": ["In the calculated order, spins are opposed in all of the Np–Np pairs at 6.99 Å and in half at 8.30 Å. The real crystal's pattern can be another.", "It isn't an altermagnet, since a translation takes one spin's atoms to the other's, which makes the two spins' bands the same at every k-point. Of the orders that were searched, the best altermagnet lies within 0.5 meV per Np of it, which is too close to rank. That compares the best order of each sort on the structure and k-points of the search's rougher runs, and so leaves out what each gains by relaxing.", "The remaining notes are on the crystal's structure and ground state.", "The magnetic order is undecided, since the lowest states are too close to rank with confidence.", "The gap depends on the order: in r²SCAN+U and on the same k-points, another state, with a net moment of 3.0 μB per formula unit, has a gap that is 0.13 eV narrower."]}}